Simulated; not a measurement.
{"reaction": "NiBr2 → NiBr + Br", "what": "Loss of Br from nickel dibromide as a radical, in the gas", "about": "Each species is calculated as one uncharged molecule in vacuum, in its lowest form found, whatever its form in a real solid, liquid or vapour. Molecules are chosen to fill series, and some have never been made.", "series": ["Loss of Br from MBr2 as a radical, in the gas", "Loss of X from NiX2 as a radical, in the gas"], "method": {"program": "The DFT code, in Gaussian basis sets, with all electrons and scalar relativity (X2C).", "structures": "Shapes, conformers and spins were searched with the learned potential OrbMol-v2. The lowest few of each spin were then relaxed in PBE0-D3(BJ), which also gave the harmonic vibrations. That used x2c-TZVPPall on C and H, and the energies' basis on other atoms.", "energies": "Single points on those structures, each with a search for lower electronic states, in x2c-TZVPPall (quadruple zeta from K on) with added diffuse functions, and with no counterpoise correction. Open shells are unrestricted, and so is a singlet where that lowers it. Each species has the spin that is lowest in ωB97M-V, which is the main method. ωB97M(2) is a double hybrid. Its second-order term can fail badly for a partly filled d shell, above all in the first row.", "CCSD(T)": "On restricted Hartree–Fock orbitals, in x2c-TZVPPall, plus MP2's change on going to x2c-QZVPPall with added diffuse functions. Hf to Hg instead have cc-pwCVTZ-PP and cc-pwCVQZ-PP, with core potentials. The valence is correlated, with any shells just under it, and the rest is frozen. It isn't extrapolated to a complete basis. Where CCSD(T)'s reference wasn't Hartree–Fock's lowest determinant, both runs of MP2 kept that reference, by maximum overlap. ", "thermal_terms": "An ideal gas at 1 bar, of rigid rotors with PBE0-D3(BJ)'s unscaled harmonic vibrations. The entropy of modes under about 100 cm⁻¹ is damped by Grimme's formula. Only one conformer counts, so entropies and free energies of floppy molecules are rough. All the methods share these terms, and the spin–orbit shift.", "charges_and_bond_orders": "Intrinsic charges and spin populations come from the DFT code's own form of intrinsic atomic orbitals, and bond orders are Wiberg–Mayer indices in similar orbitals.", "spin_orbit_coupling": "Only degenerate radicals' first-order lowering is counted, from their PBE0 orbitals, or for a free atom from the DFT code's built-in PBE atom."}, "check_against_measurements": "On 30 measured transition metals' bond enthalpies (nearly all to F, Cl or methyl, and none of them to Zr or Hf), ωB97M-V is off by a mean of 18 kJ/mol (4.8%), and passes the marks that were set beforehand. Its changes between like molecules are 23% off, and 47 of the 49 clear ones have the right sign. The other methods' mean errors are PBE0-D3(BJ) 3.7%, r²SCAN-D4 6.2%, ωB97M(2) 5.3%, CCSD(T) 3.8% on 25. CCSD(T)'s leaves out 1 case with a free Cu atom or opposed spins, withheld by a rule made after this check showed that such values can be far off.", "check_of_the_search": "Of 139 random reactions that were searched again, with 2.5 times the effort and other random starts, 0 of 263 species and 2 of 32 saddles came out over 4 kJ/mol lower. The largest fall in a barrier was 41 kJ/mol (13%). The reaction enthalpies moved by a mean of 0.1 kJ/mol (0.04%). That leaves out 1 whose repeat hadn't ended.", "doubts": ["Some of these results are doubtful; see the notes after them."], "products_less_reactants": {"enthalpy_at_298_K_kJ_per_mol": {"ωB97M-V": 286.6, "PBE0-D3(BJ)": 311.7, "r²SCAN-D4": 353.0, "ωB97M(2)": 289.6, "CCSD(T)": 313.0}, "agreement": "The 5 values agree on its sign. They span 66 kJ/mol, or 23% of ωB97M-V's.", "its_parts_kJ_per_mol": {"ωB97M-V electronic energy": 311.2, "spin–orbit shift": -22.4, "PBE0-D3(BJ) zero-point energy": -2.7, "heating to 298 K": 0.5}, "PBE0-D3(BJ)_entropy_at_298_K_J_per_mol_K": 124, "ωB97M-V_Gibbs_energy_at_1_bar_kJ_per_mol": {"298 K": 250, "500 K": 223, "700 K": 196}, "D3(BJ)_dispersion's_part_of_PBE0's_value_kJ_per_mol": 4.0}, "the_broken_bond_in_PBE0-D3(BJ)": {"ligand": "Br", "distances_Å": {"Ni–Br": 2.19}, "bond_order": 0.77, "relaxed_force_constant_N_per_m": 224, "ligand's_intrinsic_charge_e": -0.52, "ligand's_Bader_charge_e": -0.47, "electronic_energy_to_part_the_unrelaxed_fragments_kJ_per_mol": 336, "their_relaxation_afterwards_kJ_per_mol": {"the rest": 0, "the ligand": 0}}, "ceilings_on_the_rate": {"method": "A rough ceiling, as no path was searched: the equilibrium constant, times the rate at which the two products would rejoin if every collision of hard spheres 5 Å across did so, and at most kT/h. A barrier to rejoining, a change of spin or the need to line up makes the real rate lower, perhaps by powers of ten. It's the forward rate alone, in the high-pressure limit, so a small molecule at a reactor's pressure can be far slower, and a surface far faster. The rates aren't checked against measurements, and an error of 10 kJ/mol changes one 8-fold at 300 °C. The methods share their entropies, whose error can be tenfold too, and isn't in the spread.", "200 °C": {"log10_of_the_rate_per_s": {"ωB97M-V": -15.3, "PBE0-D3(BJ)": -18.1, "r²SCAN-D4": -22.6, "ωB97M(2)": -15.6, "CCSD(T)": -18.2}, "spread_across_methods_in_powers_of_ten": 7.3, "in_ωB97M-V": {"set_by": "the products' parting", "ΔH_kJ_per_mol": 286, "log10_of_the_prefactor_of_exp(−ΔH/RT)_per_s": 16.3}}, "300 °C": {"log10_of_the_rate_per_s": {"ωB97M-V": -9.7, "PBE0-D3(BJ)": -12.0, "r²SCAN-D4": -15.8, "ωB97M(2)": -10.0, "CCSD(T)": -12.1}, "spread_across_methods_in_powers_of_ten": 6.1, "in_ωB97M-V": {"set_by": "the products' parting", "ΔH_kJ_per_mol": 286, "log10_of_the_prefactor_of_exp(−ΔH/RT)_per_s": 16.3}}, "400 °C": {"log10_of_the_rate_per_s": {"ωB97M-V": -5.8, "PBE0-D3(BJ)": -7.8, "r²SCAN-D4": -11.0, "ωB97M(2)": -6.1, "CCSD(T)": -7.9}, "spread_across_methods_in_powers_of_ten": 5.2, "in_ωB97M-V": {"set_by": "the products' parting", "ΔH_kJ_per_mol": 286, "log10_of_the_prefactor_of_exp(−ΔH/RT)_per_s": 16.4}}}, "species": [{"species": "NiBr2", "name": "nickel dibromide", "formula": "Br2Ni", "spin": "triplet", "⟨S²⟩_in_ωB97M-V": 2.008, "spins_tried": ["singlet", "triplet"], "electronic_energies_of_other_low_spins_over_this_one_kJ_per_mol": {"broken-symmetry singlet (a mixture of spins, with ⟨S²⟩ = 1.01 in ωB97M-V)": {"ωB97M-V": 65.0, "PBE0-D3(BJ)": 55.0, "r²SCAN-D4": 53.8, "ωB97M(2)": 46.2}}, "starts_relaxed": {"by the learned potential": 14, "by DFT, until clearly higher": 7}, "in_PBE0-D3(BJ)": {"bonds_to_the_centre": [{"ligand": "Br", "count": 2, "distances_Å": {"Ni–Br": 2.19}, "bond_order": 0.77, "relaxed_force_constant_N_per_m": 224, "ligand's_intrinsic_charge_e": -0.52}], "angles_degrees": {"Br–Ni–Br": [180]}, "centre's_charge_e": {"intrinsic": 1.04, "Bader": 0.93}, "centre's_intrinsic_spin_population": 1.65, "dipole_moment_D": 0.0, "highest_filled_level_eV": -8.67, "orbital_gap_eV": 4.19, "zero_point_energy_kJ_per_mol": 4.6, "entropy_at_298_K_J_per_mol_K": 305, "strongest_harmonic_infrared_bands_[cm⁻¹,km/mol]": [[418, 98]], "atoms_Å": "Ni 0.000 0.000 0.000; Br -1.180 -1.802 -0.395; Br 1.182 1.801 0.397"}}, {"species": "NiBr", "name": "nickel monobromide", "formula": "BrNi", "spin": "doublet", "⟨S²⟩_in_ωB97M-V": 0.77, "spins_tried": ["doublet", "quartet"], "starts_relaxed": {"by the learned potential": 14, "by DFT, until clearly higher": 2}, "in_PBE0-D3(BJ)": {"bonds_to_the_centre": [{"ligand": "Br", "count": 1, "distances_Å": {"Ni–Br": 2.182}, "bond_order": 0.78, "relaxed_force_constant_N_per_m": 206, "ligand's_intrinsic_charge_e": -0.54}], "centre's_charge_e": {"intrinsic": 0.54, "Bader": 0.49}, "centre's_intrinsic_spin_population": 1.0, "dipole_moment_D": 4.56, "highest_filled_level_eV": -6.71, "orbital_gap_eV": 3.74, "zero_point_energy_kJ_per_mol": 1.9, "entropy_at_298_K_J_per_mol_K": 253, "strongest_harmonic_infrared_bands_[cm⁻¹,km/mol]": [[322, 12]], "atoms_Å": "Ni 0.000 0.000 0.000; Br -1.183 -1.806 -0.321"}}, {"species": "Br", "name": "bromine atom", "formula": "Br", "smiles": "[Br]", "spin": "doublet", "⟨S²⟩_in_ωB97M-V": 0.752}], "notes_on_the_results": {"doubts": ["ωB97M-V's reaction energy is 26 kJ/mol below CCSD(T)'s 338 (both electronic), so the main value is unsure.", "The DFT code warned of NiBr2 in CCSD(T) (reference not lowest), so that method's value is less sure."]}, "run_times": ["search over shapes, conformers and spins, with the learned potential OrbMol-v2, 2 runs (2 to 3 atoms): 8 to 10 s each on 4 vCPUs (AMD EPYC, Intel Xeon).", "PBE0-D3(BJ) relaxations and vibrations, in the DFT code, 3 runs (1 to 3 atoms): 7 to 3,116 s each on 4 vCPUs (AMD EPYC, Intel Xeon).", "single points in four functionals, with PBE0's charges and bond orders, in the DFT code, 4 runs (1 to 3 atoms): 12 to 439 s each on 4 vCPUs (AMD EPYC, Intel Xeon).", "CCSD(T) in a triple-zeta basis, and MP2 in a quadruple-zeta one, in the DFT code, 2 runs (3 atoms): 152 to 170 s each on 8 vCPUs (AMD EPYC).", "CCSD(T) in a triple-zeta basis, and MP2 in a quadruple-zeta one, in the DFT code, 2 runs (1 to 2 atoms): 4 to 132 s each on 4 vCPUs (AMD EPYC).", "PBE0-D3(BJ) single points of the two unrelaxed fragments, in the DFT code (2 atoms): 22 s on 4 vCPUs (AMD EPYC)."]}